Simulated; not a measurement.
{"formula": "BaSrPdSi3", "space_group": "Fmmm", "property": "orbital make-up of the electronic states", "method": {"name": "r²SCAN, with Löwdin's projections of the states", "program": "our DFT code", "known_error": "In our tests on 61 crystals, our DFT code and VASP agreed within 0.05 eV on a centre and 1 point on a share nine times in ten, but another choice of orbitals often changes a share by 10 to 60% of itself, and typically moves a centre by 0.1 eV, or by 0.3 for an early metal's d and 0.7 for a metal's p."}, "notes": ["Our DFT code projects the states on free atoms' orbitals, made orthogonal by Löwdin's method, and our own script averages over energy, so counts and shares are approximate.", "A shell's centre is the mean energy of the middle 80% of its filled states, over all its element's atoms, and its marks are the means around their 10% and 90% points. Its count includes its share of the bonds, so a formally empty shell has one too.", "Energies are from the Fermi level, and states are counted down to −12 eV, or −17 for Ba 5p and Si 3p. A shell may have gaps between its marks, so its centre is a mean and needn't be a level. Weight in a distant band can pull a mark far out, and the centre too.", "Densities of states are of both spins, and are converged to about 5%, except beside narrow peaks and in dips. Those at the Fermi level are averaged over about 0.1 eV, so beside a steep edge they take in its tail.", "The rest of the states lies in shells that aren't named, such as most elements' outer s, or in no orbital, as between the atoms. Most metals' empty p shells aren't projected on, so their neighbours' counts and shares take in part of that weight.", "The empty d shells of Ba and Sr are projected on for the shares, and not for the counts.", "The d shells of Ba and Sr are wide enough to take in part of the neighbours' states, so their weight at the Fermi level can be too high.", "These states are calculated without spin–orbit coupling, which would split Ba 5p."], "structure": {"cell": {"a": 8.372, "b": 9.574, "c": 14.632}, "sites": [["Ba", "8f", 0.25, 0.25, 0.25], ["Sr", "8h", 0, 0.2469, 0], ["Pd", "8i", 0, 0, 0.1654], ["Si", "8i", 0, 0, 0.3367], ["Si", "16n", 0.2482, 0, 0.4195]], "relaxed_in": "r²SCAN", "starting_structure": "a calculated one from the Open Quantum Materials Database"}, "values": {"filled_shells": {"Ba 5p": {"electrons_per_atom": 6.0, "centre_eV": -13.3, "lower_mark_eV": -13.5, "upper_mark_eV": -12.3}, "Pd 4d": {"electrons_per_atom": 9.4, "centre_eV": -3.05, "lower_mark_eV": -4.2, "upper_mark_eV": -1.7}, "Si 3p": {"electrons_per_atom": 3.3, "centre_eV": -2.61, "lower_mark_eV": -6.6, "upper_mark_eV": -0.5}}, "states_at_the_fermi_level_per_eV_per_atom": 0.51, "mean_states_per_eV_per_atom_in_ranges_from_the_fermi_level": {"−1.5 to 0 eV": 0.56, "−0.3 to 0 eV": 0.53, "0 to 0.3 eV": 0.41, "0 to 1.5 eV": 0.34}, "shares_at_the_fermi_level_percent": {"Si 3p": 51, "Sr 4d": 17, "Ba 5d": 14, "Pd 4d": 10, "the rest": 8}, "states_at_the_fermi_level_per_eV_per_atom_of_its_element": {"Ba 5d": 0.44, "Sr 4d": 0.5, "Pd 4d": 0.31, "Si 3p": 0.52}}, "ground_state": {"method": "r²SCAN", "program": "our DFT code", "energy_above_hull_meV_per_atom": 14, "magnetic_order": "none"}, "notes_on_the_results": {"notes": ["Within 1.5 eV of the Fermi level the density of states, per eV and atom and averaged over about 0.1 eV, is highest (0.89) at −1.35 eV. It stays above half of that from −2.12 to −1.18 eV, which reaches beyond those 1.5 eV. Within 1.5 eV of the Fermi level it is lowest (0.13) at +0.50 eV."]}, "run_times": {"this_property": ["Our DFT code, r²SCAN single point with density of states, 2 runs (12 atoms, 6×6×6 k-mesh, 12×12×12 k-mesh for the density of states): 39 to 41 s each on 16 vCPUs (AMD EPYC).", "Of these, the runs added for the analysis of the shells (methods run: r²SCAN) used 11 vCPU-minutes.", "Of these, the runs added for the analysis of the Fermi level (methods run: r²SCAN) used 10 vCPU-minutes.", "A calculation may also rest on runs that weren't added for it."]}}